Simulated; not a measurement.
{"title": "CH₃Cl(g) → CH₃* + Cl*, at two neighbouring atoms of a step's edge (bare Si and bare Si) on otherwise H-covered 4H-SiC(000-1) with bilayer steps", "sort": "dissociative adsorption", "process": "epitaxy on 4H-SiC from the vapour, or its doping, pretreatment or contamination", "equation": "CH₃Cl(g) → CH₃* + Cl*", "surface": "H-covered 4H-SiC(000-1) with bilayer steps: the face that ends in C, with a strip of the top bilayer, four zigzag chains wide, that runs along ⟨11-20⟩ and repeats every eight. The slab is two atomic layers thinner between the strips. The site is at the edge that ends in atoms with one dangling bond each. At the other edge, a top atom of Si is bonded to the lower terrace, and one of C bears two H. The terraces are far narrower than an off-axis wafer's, and only one of the polytype's two sorts of bilayer is on top. Each dangling bond bears H, except at the reacting site. The site is two neighbouring atoms of a step's edge (Si and Si), which are bare. What it costs to uncover a site isn't counted. In the equation, * marks a group on the surface.", "molecules": ["chloromethane"], "series": [{"series": "dissociative adsorption, as the face changes (reaction: CH₃Cl(g) → CH₃* + Cl*; crystal: 4H-SiC; cover of the other sites: H)", "what_changes": "the face", "here": "(000-1) with bilayer steps, at two neighbouring atoms of a step's edge (bare Si and bare Si)"}, {"series": "dissociative adsorption, as the reaction changes (crystal: 4H-SiC; face: (000-1) with bilayer steps; cover of the other sites: H; at two neighbouring atoms of a step's edge (bare Si and bare Si))", "what_changes": "the reaction", "here": "CH₃Cl(g) → CH₃* + Cl*"}, {"series": "dissociative adsorption, as the site changes (reaction: CH₃Cl(g) → CH₃* + Cl*; crystal: 4H-SiC; face: (000-1) with bilayer steps; cover of the other sites: H)", "what_changes": "the site", "here": "at two neighbouring atoms of a step's edge (bare Si and bare Si)"}], "method": {"slab": "The slab has 6 atomic layers, and was built at the bulk's r²SCAN+rVV10 lattice constants. Its lowest two layers are held, as is the underside's ending of H. The top's reconstruction and cover were chosen, and weren't tested against others. For this record DFT relaxed all but the 96 held atoms of the slab's 230 (Si₈₀C₈₀H₇₀), in a periodic cell of 12.30 by 21.30 Å at 90° (2.62 nm²) that is 22.5 Å high.", "dft": "Plane-wave PAW DFT in our DFT code, with a cutoff of 510 eV (around which the plane waves fade out), the single k-point (0.25, 0.25), Gaussian smearing of 0.02 eV and a dipole correction. Each gas is one molecule in a box, at the same cutoff. Structures were converged on r²SCAN+rVV10's own forces, to 0.03 eV/Å unless a doubt says otherwise, by our optimiser, in which a learned potential only chooses the next point. Each energy is then a single point with a search for lower electronic states, magnetic ones included. The values in HSE06-D3(BJ), rev-vdW-DF2, RPBE and ωB97M-V are such single points on r²SCAN+rVV10's structures, and not those methods' own minima or saddles. RPBE has no dispersion term, so can put a state that dispersion binds, as it does a large adsorbed molecule, far too high.", "search": "Paths were searched with the potential PET-MAD (PET-MAD-S 1.6, learned from r²SCAN without spin), with D3(BJ) added. From 2 choices of reacting atoms it relaxed 286 poses with the bonds half made, tried to climb from 4 of them to saddles, and drove the bonds from 30 other starts, and found 11 paths, repeats included. One of the lowest paths was then tried in DFT. A path, or another reaction altogether, may exist.", "zero_point_terms": "They are harmonic, from the vibrations of 15 atoms at and around the reacting bonds, with all the others held. Each is for r²SCAN+rVV10's own states, and needn't suit a method whose value is between others.", "warnings": "The optimiser's points go through the program's interface for dynamics, which can warn of a trajectory's energy whenever the search jumps to an unrelated structure. A real change of electronic state at a given structure shows against its single point, and is then listed as a doubt."}, "known_errors": ["This sort of step missed our check against measurements. Against 3 measured activation energies of hydrides' and HCl's sticking on Si(001) and Ge(001), with zero-point terms added and the lowest of our mechanisms for each, r²SCAN+rVV10 was off by 0.33 eV on average (98% of their mean size), and too low in each. On the same structures the error was 0.26 eV (77%) in HSE06-D3(BJ), 0.21 eV (62%) in rev-vdW-DF2, 0.19 eV (57%) in RPBE. An apparent activation energy of sticking is only a rough measure of the saddle's energy from the gas.", "In 94 random steps of this kind, a second search with two to four times the tries found a path more than 0.1 eV lower, or one with no barrier, in 6, where barriers averaged 1.0 eV. Six slower ones hadn't ended, and neither search can find a mechanism that wasn't among its routes.", "On our structures, mostly of non-metals, VASP's single points repeated 133 of r²SCAN+rVV10's barriers to 0.008 eV on average (1% of their mean size), and 159 reaction energies to 0.012 eV (1%). A finer k-mesh moved such values by under 0.01 eV on average (under 1%), and by 0.17 eV at most.", "Energies are electronic ones, extrapolated to no smearing, with no zero-point, thermal or entropy terms and no spin–orbit coupling. They hold for this slab and coverage, and the slab's size wasn't varied for this case."], "doubts": ["Some of these results are doubtful; see the notes after them."], "reacting_bonds": {"where_the_product's_search_began": "CH₃ goes to a surface Si atom and Cl to the other", "bonds_to_form": ["C231–Si19", "Cl232–Si18"], "bonds_to_break": ["C231–Cl232"]}, "outcome": "No path for this step was found, so the barrier is unknown. One search ended thus: “The search hadn't ended after 427 DFT calculations.” The product is the lowest that a separate search with the potential found, relaxed by DFT.", "values": [{"quantity": "barrier", "definition": "No path was found.", "eV": null}, {"quantity": "reaction energy", "definition": "The energy of the surface after the step less that of the reactants apart. It's negative where the step releases energy.", "eV": {"r²SCAN+rVV10": -4.67, "HSE06-D3(BJ)": -4.87, "rev-vdW-DF2": -4.5, "RPBE": -3.61, "ωB97M-V": -5.2}, "agreement": "The slab's 4 methods with dispersion agree on the sign, and span 0.70 eV, or 15% of r²SCAN+rVV10's value. RPBE, without dispersion, has the same sign as r²SCAN+rVV10.", "zero_point_term_to_add_eV": {"r²SCAN+rVV10": 0.06}}], "notes": ["RPBE's values are less sure, since the program warned of the surface before the step (changed order)."], "states": {"about": "All of these are r²SCAN+rVV10's, unless a key names another method. An atom's number is its place in the cell, and a bonded neighbour is any atom within about 1.3 times the sum of the covalent radii, which at a saddle can be a mere contact. Energies count from the surface before the step, with any arriving gas far away. Stiff vibrations are the harmonic ones above 1300 cm⁻¹, of the atoms around the reacting bonds alone. Atoms' moments are Hirshfeld's. A slab's gap and edges are those of the whole thin slab at its k-points, surface states and underside included, so they aren't the material's own. Those points omit Γ, so they can overstate even the slab's gap, and serve only to compare states. Where a molecule has no bound empty level, its LUMO is a state of its box. The dipole is the whole cell's, and is positive where its positive end is on top.", "in_order": [{"state": "the surface before the step", "is": "a minimum", "stiff_vibrations_per_cm": [3014, 3014, 3021], "bonded_neighbours_Å": {"Si18": "C1 1.87, C2 1.87, C46 1.88", "Si19": "C3 1.87, C2 1.87, C47 1.88"}, "bader_charges_e": {"Si18": 2.15, "Si19": 2.14}, "moments_muB": {"cell": 2.0, "Si19": 0.6, "Si18": 0.6, "C2": 0.11}, "gap_eV": {"r²SCAN+rVV10": 1.71, "HSE06-D3(BJ)": 2.13}, "band_edges_from_the_vacuum_eV": {"r²SCAN+rVV10": {"highest_filled": -3.64, "lowest_empty": -1.94}, "HSE06-D3(BJ)": {"highest_filled": -3.94, "lowest_empty": -1.81}}, "dipole_e_Å": 2.48}, {"state": "the arriving gas", "is": "a molecule of CH₃Cl", "lengths_Å": {"C231–Cl232": 1.78}, "stiff_vibrations_per_cm": [1375, 1478, 1480, 3068, 3167, 3170], "bonded_neighbours_Å": {"C231": "H233 1.09, H235 1.09, H234 1.09, Cl232 1.78", "Cl232": "C231 1.78"}, "bader_charges_e": {"C231": 0.17, "Cl232": -0.3}, "homo_lumo_gap_eV": {"r²SCAN+rVV10": 7.02, "HSE06-D3(BJ)": 7.53}}, {"state": "the surface after the step", "is": "a minimum", "energy_eV": -4.67, "lengths_Å": {"C231–Si19": 1.89, "Cl232–Si18": 2.12, "C231–Cl232": 3.29}, "stiff_vibrations_per_cm": [1444, 1462, 2998, 3004, 3014, 3025, 3100, 3158], "bonded_neighbours_Å": {"Si18": "C1 1.85, C2 1.85, C46 1.88, Cl232 2.12", "Si19": "C3 1.87, C2 1.88, C231 1.89, C47 1.90", "C231": "H233 1.09, H235 1.09, H234 1.09, Si19 1.89", "Cl232": "Si18 2.12"}, "bader_charges_e": {"Si18": 2.91, "Si19": 2.9, "C231": -0.73, "Cl232": -0.8, "sum over the atoms from the gas": -1.52}, "gap_eV": {"r²SCAN+rVV10": 3.29, "HSE06-D3(BJ)": 3.89}, "band_edges_from_the_vacuum_eV": {"r²SCAN+rVV10": {"highest_filled": -4.61, "lowest_empty": -1.32}, "HSE06-D3(BJ)": {"highest_filled": -5.01, "lowest_empty": -1.12}}, "dipole_e_Å": 2.4}]}, "structures": {"about": "Positions in Å of the reacting groups and the atoms that hold them, with the vacuum along +z. The slab is periodic in its plane, so two bonded atoms may be printed a cell apart. The minima and saddles are r²SCAN+rVV10's.", "the surface before the step": "C1 1.53 9.73 13.13; C2 4.61 9.72 13.13; C3 7.70 9.73 13.13; Si18 3.07 8.87 12.50; Si19 6.16 8.86 12.50; C46 3.07 8.88 10.62; C47 6.15 8.88 10.62", "the surface after the step": "C1 1.53 9.76 13.12; C2 4.62 9.75 13.13; C3 7.70 9.76 13.12; Si18 3.07 8.92 12.54; Si19 6.17 8.84 12.57; C46 3.07 8.86 10.66; C47 6.15 8.86 10.67; C231 6.28 7.22 13.53; Cl232 3.00 7.07 13.56; H233 5.71 6.38 13.17; H234 5.91 7.45 14.54; H235 7.32 6.91 13.64"}, "notes_on_the_results": {"doubts": ["The single point of the surface before the step has a force of 0.11 eV/Å, where the run that made its structure had 0.02.", "The program warned of the electronic state or energy of the surface before the step (changed order)."]}, "run_times": ["relaxations with the learned potential PET-MAD and D3(BJ) (230 atoms): 50 s on 8 vCPUs (Intel Xeon).", "r²SCAN+rVV10 relaxation in our DFT code, with the learned potential PET-MAD choosing the steps, 12 runs (230 to 235 atoms): 86 to 569 s each on 16 vCPUs (AMD EPYC, Intel Xeon).", "r²SCAN+rVV10 single point in our DFT code, with a search for lower electronic states, 12 runs (230 to 235 atoms): 225 to 395 s each on 16 vCPUs (AMD EPYC, Intel Xeon).", "search for the step's paths with the learned potential PET-MAD and D3(BJ), 2 runs (235 atoms): 7,421 to 13,935 s each on 16 vCPUs (AMD EPYC).", "r²SCAN+rVV10 relaxation of a molecule in our DFT code, with the learned potential PET-MAD choosing the steps (5 atoms): 29 s on 8 vCPUs (Intel Xeon).", "r²SCAN+rVV10 single point of a molecule in our DFT code, with a search for lower electronic states (5 atoms): 42 s on 8 vCPUs (Intel Xeon).", "r²SCAN+rVV10 search for saddles and their ends in our DFT code, with the learned potential PET-MAD choosing the steps, 2 runs (235 atoms): 45,084 to 54,042 s each on 16 vCPUs (Intel Xeon).", "search for the lowest product with the learned potential PET-MAD and D3(BJ) (235 atoms): 552 s on 16 vCPUs (AMD EPYC).", "rev-vdW-DF2 single point of a molecule in our DFT code, with a search for lower electronic states (5 atoms): 24 s on 8 vCPUs (AMD EPYC 9755).", "RPBE single point of a molecule in our DFT code, with a search for lower electronic states (5 atoms): 28 s on 8 vCPUs (AMD EPYC 9755).", "HSE06-D3(BJ) single point of a molecule in our DFT code, with a search for lower electronic states (5 atoms): 18 s on 8 vCPUs (AMD EPYC 9755).", "ωB97M-V single point of a molecule in our DFT code, with a search for lower electronic states (5 atoms): 57 s on 8 vCPUs (Intel Xeon).", "rev-vdW-DF2 single point in our DFT code, with a search for lower electronic states, 2 runs (230 to 235 atoms): 142 to 230 s each on 16 vCPUs (AMD EPYC).", "RPBE single point in our DFT code, with a search for lower electronic states, 2 runs (230 to 235 atoms): 113 to 151 s each on 16 vCPUs (AMD EPYC, Intel Xeon).", "HSE06-D3(BJ) single point in our DFT code, with a search for lower electronic states (230 atoms): 31 s on one H200.", "ωB97M-V single point in our DFT code, with a search for lower electronic states (230 atoms): 98 s on one H200.", "HSE06-D3(BJ) single point in our DFT code, with a search for lower electronic states (235 atoms): 37 s on one H100.", "ωB97M-V single point in our DFT code, with a search for lower electronic states (235 atoms): 96 s on one H100.", "r²SCAN+rVV10 force constants by finite differences in our DFT code, 2 runs (230 to 235 atoms): 1,253 to 2,505 s each on 16 vCPUs (AMD EPYC).", "r²SCAN+rVV10 force constants by finite differences in our DFT code (5 atoms): 126 s on 8 vCPUs (AMD EPYC 9755)."]}